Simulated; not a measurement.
{"series": "H2* → 2 H* on C54-TiSi₂(111)", "what_changes": "the layer that covers the face", "about": "These values are gathered from the members' own records, and the series may have further members that aren't given here. A pair of members is compared in the methods that have both. The methods disagree on it if two put it in opposite orders, each by more than any stated margin, and it's otherwise too close to tell if one is within that margin. Signs are counted likewise. A percentage is null where the mean size is within the margin. Agreement between methods doesn't show that they're right.", "quantities": [{"quantity": "the top above the free molecule, in eV", "methods_and_checks": ["Plane-wave PAW DFT. rev-vdW-DF2 made the structures and vibrations, from starts that learned potentials proposed, and r²SCAN+rVV10, optB88-vdW and RPBE are single points on those structures. optB88-vdW is close kin to rev-vdW-DF2, so their agreement shows little. RPBE has no dispersion, so it binds large fragments too weakly, to the slab and to each other. A star marks what is adsorbed. Energies are electronic, with no zero-point energy unless they say so. PET-MAD ran with D3 dispersion. A covered cell keeps its whole layer, and no barrier to getting through that is counted. Against 15 barriers of small molecules on Ru, Rh, Ir and NiAl, derived from measurements (three are those of functionals that match molecular beams, one of them RPBE), the mean absolute error was 0.41 eV (46% of the mean size) in rev-vdW-DF2, 0.50 (55%) in r²SCAN+rVV10, 0.35 (39%) in optB88-vdW and 0.16 (18%) in RPBE. On average rev-vdW-DF2 put the 7 from the gas 0.56 eV (77%) too low, the 5 splittings on the surface 0.29 eV (31%) too low and the 3 recombinations 0.28 eV (22%) too high. In rev-vdW-DF2, 29 differences between them of over 0.2 eV (0.87 on average) were 58% off, and 86% had the right sign. So rev-vdW-DF2 missed our pass mark (0.2 eV and 25%, with differences under 50% off and 85% right in sign). RPBE met it. Trends between faces are barely tested. No measured case had a halogen, a precursor or a large ligand, or was on Mo or a silicide. That check is of clean faces. Among spectators only two values were checked, water's binding among O on Ru and CO's barrier to burning among O on Rh (with 0.44 of a layer, against the measured 0.5), and the mean absolute error was 0.18 eV (20% of the mean size) in rev-vdW-DF2, 0.33 (37%) in r²SCAN+rVV10, 0.18 (21%) in optB88-vdW and 0.27 (30%) in RPBE. These are too few for a pass."], "members": [{"member": "none", "note": "The reactants are still whole on both sides of this saddle, so it only changes how they're bound.", "rev-vdW-DF2": 0.08, "r²SCAN+rVV10": 0.05, "optB88-vdW": 0.08, "RPBE": 0.22}, {"member": "Si*, 12 in the cell, or 8.8 a nm²", "note": "The reactants are still whole on both sides of this saddle, so it only changes how they're bound.", "rev-vdW-DF2": 0.76, "r²SCAN+rVV10": 0.78, "optB88-vdW": 0.8, "RPBE": 1.02}, {"member": "Cl*, 14 in the cell, or 10.3 a nm²", "note": "Its own record lists doubts. ", "r²SCAN+rVV10": 0.35, "optB88-vdW": 0.39, "RPBE": 0.67}, {"member": "H*, 24 in the cell, or 17.6 a nm²", "note": "The reactants are still whole on both sides of this saddle, so it only changes how they're bound. Its own record lists doubts. ", "rev-vdW-DF2": 0.51, "r²SCAN+rVV10": 0.52, "optB88-vdW": 0.54, "RPBE": 0.7}]}]}